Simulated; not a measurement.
{"formula": "Cu2RhTeO6", "space_group": "P-1", "property": "electric field gradients and quadrupole couplings", "method": {"name": "r²SCAN+U (U = 3 eV on Cu)", "program": "dft", "known_error": "In our tests on 74 crystals, none a known magnet or with a U, 83 quadrupole couplings lay typically 10% from the measured ones, but small ones can be far off, and in four salts with nearly degenerate d orbitals Fe's Mössbauer splittings were mostly 1.6 to 3 times too large."}, "notes": ["The gradients are for atoms at rest. Vzz is the tensor's principal value of largest size. A coupling is the size of eQVzz/h, for the isotope's tabulated quadrupole moment Q (Stone, IAEA, INDC(NDS)-0833, 2021). A site's number counts its element's sites in the structure's order.", "Spin–orbit coupling is left out, which can move the gradients at and beside Te. In our tests it moved some heavy elements' by next to nothing, and Bi's in Bi₂Se₃ by over half.", "The gradients are those of the magnetic state, whose order, uneven filling of the orbitals or slight distortion can give a site a gradient or an asymmetry that the structure's symmetry forbids. Where it makes a site's atoms differ, the largest is given. An NQR line leaves out the hyperfine field of that order, which would split it.", "The remaining notes are on the crystal's structure and ground state.", "In our tests on ten oxides and oxychlorides of divalent Cu, the gap in r²SCAN with a U missed measured ones by 0.4 eV on average, and was from 1.0 too narrow to 0.4 too wide.", "r²SCAN+U can choose the wrong magnetic order, or give one to a crystal that really has none.", "Where Cu is beyond divalent, the gap and the moments can be false: r²SCAN with a U gave both to LaCuO₃, whose films are paramagnetic metals (Wang et al., arXiv:2504.07369, 2025)."], "caution": "Some of these results are doubtful; see the notes after them.", "values": {"sites": {"Cu1": {"Vzz_1e21_V_per_m2": -8.1, "asymmetry": 0.64, "Vzz_axis": "towards a neighbouring O", "isotope": "63Cu", "quadrupole_coupling_size_MHz": 43.1, "highest_NQR_line_MHz": 23.0}, "Cu2": {"Vzz_1e21_V_per_m2": -9.13, "asymmetry": 0.3, "Vzz_axis": "at 89° to its shortest bond (to O)", "isotope": "63Cu", "quadrupole_coupling_size_MHz": 48.6, "highest_NQR_line_MHz": 24.6}, "Rh": {"Vzz_1e21_V_per_m2": 5.42, "asymmetry": 0.5}, "Te": {"Vzz_1e21_V_per_m2": 10.6, "asymmetry": 0.93}, "O1": {"Vzz_1e21_V_per_m2": -13.1, "asymmetry": 0.71, "isotope": "17O", "quadrupole_coupling_size_MHz": 8.12, "highest_NQR_line_MHz": 2.25}, "O2": {"Vzz_1e21_V_per_m2": 3.73, "asymmetry": 0.72, "isotope": "17O", "quadrupole_coupling_size_MHz": 2.31, "highest_NQR_line_MHz": 0.639}, "O3": {"Vzz_1e21_V_per_m2": 12.0, "asymmetry": 0.84, "isotope": "17O", "quadrupole_coupling_size_MHz": 7.45, "highest_NQR_line_MHz": 2.02}, "O4": {"Vzz_1e21_V_per_m2": 13.1, "asymmetry": 0.69, "isotope": "17O", "quadrupole_coupling_size_MHz": 8.09, "highest_NQR_line_MHz": 2.25}, "O5": {"Vzz_1e21_V_per_m2": -2.5, "asymmetry": 0.87, "isotope": "17O", "quadrupole_coupling_size_MHz": 1.55, "highest_NQR_line_MHz": 0.419}, "O6": {"Vzz_1e21_V_per_m2": -13.4, "asymmetry": 0.73, "isotope": "17O", "quadrupole_coupling_size_MHz": 8.32, "highest_NQR_line_MHz": 2.3}}}, "structure": {"cell": {"a": 5.375, "b": 7.007, "c": 7.411, "alpha": 75.64, "beta": 71.69, "gamma": 70.67}, "sites": [["Cu", "2i", 0.1225, 0.1923, 0.3561], ["Cu", "2i", 0.307, 0.6969, 0.7533], ["Rh", "2i", 0.2461, 0.0951, 0.9133], ["Te", "2i", 0.2678, 0.7072, 0.2541], ["O", "2i", 0.1225, 0.1678, 0.6697], ["O", "2i", 0.1661, 0.8125, 0.9862], ["O", "2i", 0.2499, 0.6971, 0.5158], ["O", "2i", 0.2995, 0.4316, 0.2605], ["O", "2i", 0.3436, 0.0028, 0.1773], ["O", "2i", 0.3441, 0.3565, 0.8534]], "relaxed_in": "r²SCAN+U (U = 3 eV on Cu)", "starting_structure": "a calculated one from the Alexandria database"}, "ground_state": {"method": "r²SCAN+U", "program": "dft", "energy_above_hull_meV_per_atom": 111, "magnetic_order": "ferromagnetic", "kind_of_order_is_decided_in_this_method": false}, "notes_on_the_results": {"notes": ["By Löwdin's projections, Cu1's d orbitals hold 9.62 electrons, and dxy + dx²−y² − (dxz + dyz)/2 − dz² is −0.21, with z along the axis of Vzz; Cu2's d orbitals hold 9.45 electrons, and dxy + dx²−y² − (dxz + dyz)/2 − dz² is −0.44, with z along the axis of Vzz. These counts move charge from anions to cations, so they compare only between sites with like neighbours, and to about 0.03 electron. A positive imbalance makes Vzz more positive, but uneven p orbitals, which aren't counted, often outweigh it.", "Where the asymmetry is near 1, Vzz's sign and axis say little.", "The remaining notes are on the crystal's structure and ground state.", "The crystal's relaxation began in space group C2/c with 20 atoms in the primitive cell, and didn't keep that symmetry.", "The magnetic order is undecided, since the lowest states are too close to rank with confidence.", "The gap depends on the order: in r²SCAN+U and on the same k-points, another state, with opposed spins and no net moment, has a gap that is 0.22 eV wider.", "The electrons with a U may settle in several states, and this is the lowest that a search found in this cell."]}, "run_times": {"this_property": ["r²SCAN+U single point with electric field gradients (40 atoms, 180 k-points, spin-polarised): 10 min on 16 vCPUs (AMD EPYC).", "r²SCAN+U single point (40 atoms, 180 k-points, spin-polarised): 21 min on 16 vCPUs (AMD EPYC).", "Together these used 8.3 vCPU-hours."]}}